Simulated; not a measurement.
{"property": "XPS core-level shifts at a defect", "host": "monoclinic ZrO₂", "formula": "ZrO2", "space_group": "P2_1/c", "defect": "Ge on a site of Zr", "symbol": "Ge_Zr(-2)", "charge": -2, "series": ["Core-level shifts of Ge in monoclinic ZrO₂", "Core-level shifts of the host's atoms around a guest on a site of Zr in monoclinic ZrO₂"], "method": "Every value is calculated by DFT, and not measured, in the plane-wave PAW program VASP 6.6.1. The cell has 144 sites, on a lattice from r²SCAN in our DFT code, with one mean-value k-point, a cutoff of 410 eV, a finer grid for the density than usual and the PAW files Ge_d_GW, O and Zr_sv. The start is the lowest state of this charge in an earlier search of many sites, shapes and spins, in r²SCAN and HSE06. Its relaxation is in the meta-GGA r²SCAN, as a closed shell. That state's bonds, charges and core levels are used to choose at most three atoms, within 5.5 Å of the defect. On that structure, r²SCAN, the screened hybrid HSE06 and the GGA PBEsol give each one's binding energy as the difference of two total energies (ΔSCF), without and with a whole core hole. Its electron leaves the cell, the valence electrons relax, and the atoms and the other core electrons are held. The hole has no spin, and there is no spin–orbit coupling. Such an energy holds a constant of the PAW file, so only its shift is given, from a reference in the same supercell. Our own code aligns each cell with the perfect one by its far atoms' core levels, and takes out the potential of a charged defect's images, as Kumagai and Oba's point charges (Phys. Rev. B 89, 195205) in the crystal's calculated static permittivity. Bader charges are from critic2, with the smooth valence density summed in the whole density's basins, so they can differ from all-electron ones. The warm-ups start from neutral atoms' density, which in a charged cell draws a harmless warning from VASP's mixer (BRMIX).", "definitions": "A positive shift is to a higher binding energy. It's that between two peaks of one sample, with one Fermi level, in the limit of few defects. A defect that moves the Fermi level also moves all the peaks together, which isn't counted. A charged defect's own potential is counted, with no screening by free carriers or by a nearby defect of the other sign. The initial-state part is from the Kohn–Sham core level in the ground state, and the screening part is the rest, which is negative where the electrons screen the hole better than at the reference. The final state is the one that an SCF with a closed shell reached, and there are no satellites, widths or intensities. Few atoms lie beside a dilute defect, so a shift doesn't show that its peak could be seen. A small v is a vacancy.", "lab_check": "This method missed its lab check, whose mark was a mean miss of 25%. On 36 shifts of a host's atom with one or two known bonds changed, r²SCAN's mean miss was 0.63 eV, or 56% of the measured shifts' mean size (59% in HSE06 and 52% in PBEsol). Of the 34 that were measured at 0.3 eV or more, it gave 33 the right sign and 1 almost no shift, but it gave the smaller shift of Si–H in silicon the wrong sign. All are lines of O, C, Si, Ge or As, so no metal's line was checked, and none was measured at a lone defect in a bulk crystal. They are of the same bond at a surface, at an interface or in a film, where its strain, screening and charge differ. Our shift was too large in 13 of the 14 where our defect was charged (mostly O–H), and too small in 15 of the 22 where it was neutral. On 6 shifts between two forms of a guest, mostly in heavily doped or implanted samples, r²SCAN's mean miss was 2.55 eV (89%), with every sign right. Most of that miss is from two shifts in SiO₂ between forms of opposite charge, which it made about 2.5 times too large.", "known_error": "In our tests in r²SCAN, a cell about twice as large moved 35 shifts at 16 charged defects by a mean 0.02 eV (1.5% of their mean size) and at most 0.08, and 12 shifts at 6 neutral ones by a mean 0.04 eV (6%) and at most 0.15, at a deep defect in silicon. A cutoff of 600 eV with harder PAW files for the light elements moved 20 shifts by a mean 0.01 eV (0.7%). Like atoms' core levels in the perfect cells differ by up to 0.04 eV, and mostly by under 0.01, so a shift of under 0.1 eV means little. Searching 61 defects again, with three times the random moves, found a lower state at 7 of their 183 stable charges (4%).", "lines": [{"line": "Ge 2p", "atom": "Ge1", "which": "the defect's own Ge", "neighbours_in_r²SCAN": "3 O at 1.94 to 2.03 Å", "Bader_charge_in_r²SCAN_e": 1.43, "against": "the line of Ge_Zr(0) in the same crystal", "shift_eV": {"r²SCAN": -2.19, "HSE06": -2.28, "PBEsol": -1.98}, "agreement_between_methods": "The three methods agree on the sign. They span 0.30 eV, or 14% of their mean size.", "parts_in_r²SCAN_eV": {"initial_state": -2.2, "screening": 0.01}, "alignment_and_images_included_in_r²SCAN_eV": -0.29, "reference_sites_in_r²SCAN": [{"neighbours": "6 O at 1.86 to 2.18 Å", "Bader_charge_e": 2.47}]}, {"line": "O 1s", "atom": "O3", "which": "the O whose bonds the defect changes most, or one of several such, which is on or near a site of its own, 2.0 Å from the nearest part of the defect", "neighbours_in_r²SCAN": "1 Ge at 1.96 Å and 2 Zr at 2.03 to 2.13 Å", "Bader_charge_in_r²SCAN_e": -1.31, "against": "the line of O on the same kind of site in the perfect crystal", "shift_eV": {"r²SCAN": -0.47, "HSE06": -0.52, "PBEsol": -0.45}, "shift_from_the_mean_line_of_all_its_sites_eV": {"r²SCAN": -0.69, "HSE06": -0.77, "PBEsol": -0.68}, "agreement_between_methods": "The three methods agree on the sign. They span 0.07 eV, or 15% of their mean size.", "parts_in_r²SCAN_eV": {"initial_state": -0.37, "screening": -0.1}, "alignment_and_images_included_in_r²SCAN_eV": -0.39, "reference_sites_in_r²SCAN": [{"share": 0.5, "neighbours": "4 Zr at 2.15 to 2.27 Å", "Bader_charge_e": -1.36, "shift_from_the_mean_eV": 0.22}, {"is_this_atom's": true, "share": 0.5, "neighbours": "3 Zr at 2.05 to 2.16 Å", "Bader_charge_e": -1.3, "shift_from_the_mean_eV": -0.22}]}, {"line": "O 1s", "atom": "O8", "which": "of the O at and around the defect, the one with the largest initial-state shift, which is on or near a site of its own, 2.7 Å from the nearest part of the defect", "neighbours_in_r²SCAN": "3 Zr at 2.10 to 2.16 Å and 1 Ge at 2.70 Å", "Bader_charge_in_r²SCAN_e": -1.32, "against": "the line of O on the same kind of site in the perfect crystal", "shift_eV": {"r²SCAN": -0.92, "HSE06": -0.98, "PBEsol": -0.86}, "shift_from_the_mean_line_of_all_its_sites_eV": {"r²SCAN": -0.7, "HSE06": -0.74, "PBEsol": -0.64}, "agreement_between_methods": "The three methods agree on the sign. They span 0.12 eV, or 13% of their mean size.", "parts_in_r²SCAN_eV": {"initial_state": -0.82, "screening": -0.1}, "alignment_and_images_included_in_r²SCAN_eV": -0.38, "reference_sites_in_r²SCAN": [{"is_this_atom's": true, "share": 0.5, "neighbours": "4 Zr at 2.15 to 2.27 Å", "Bader_charge_e": -1.36, "shift_from_the_mean_eV": 0.22}, {"share": 0.5, "neighbours": "3 Zr at 2.05 to 2.16 Å", "Bader_charge_e": -1.3, "shift_from_the_mean_eV": -0.22}]}], "structure_in_r²SCAN": {"shape": "One Ge lies 0.30 Å from a 7-fold site of Zr, with 3 O at 1.94 to 2.03 Å.", "largest_force_eV_per_Å": 0.03, "triplet_above_the_closed_shell_at_this_structure_and_k_point_eV": 2.43, "nearest_and_most_shifted_atoms": {"columns": "atom, x, y and z (Å from the defect's middle), Bader charge (e), and initial-state shift (eV; Ge 2p, O 1s and Zr 3d) from its own site in the perfect crystal, or for one of the defect's own atoms from its reference", "rows": ["Ge1 0.000 0.000 0.000 +1.43 -2.20", "O2 1.605 1.075 0.220 -1.31 -0.21", "O3 0.940 -1.510 -0.818 -1.31 -0.37", "O4 0.530 -0.682 1.840 -1.31 -0.24", "O5 -1.064 1.679 -1.654 -1.31 -0.80", "O6 -2.043 -1.213 1.080 -1.32 -0.81", "O7 -1.534 1.742 1.224 -1.31 -0.65", "O8 -1.552 -1.149 -1.880 -1.32 -0.82", "Zr9 2.221 0.480 2.149 +2.65 -0.34", "Zr10 -0.748 -2.117 2.552 +2.65 -0.41", "Zr11 0.127 -2.116 -2.694 +2.66 -0.42", "Zr12 -2.481 -2.512 -0.479 +2.67 -0.41", "O13 0.994 1.973 2.841 -1.32 -0.25", "O14 3.323 -1.100 0.916 -1.37 -0.27", "O15 1.872 1.993 -2.416 -1.31 -0.27", "Zr16 -2.933 0.469 2.119 +2.67 -0.43", "Zr17 -2.082 0.474 -3.102 +2.65 -0.44", "Zr18 -0.736 3.108 2.543 +2.65 -0.44", "O19 -3.415 1.889 -2.362 -1.30 -0.49"]}, "references": {"Ge_Zr(0)": "One Ge lies on a 7-fold site of Zr, with 6 O at 1.86 to 2.18 Å."}, "primitive_cell_Å": ["5.1534 0.0000 -0.0098", "0.0000 5.2249 0.0000", "-0.8617 0.0000 5.2606"], "supercell_matrix": [[-1, -2, -1], [1, -2, 1], [-2, 1, 1]], "nearest_image_Å": 12.5}, "run_times": ["r²SCAN relaxation in VASP, with core levels and a triplet's single point, 2 runs (144 atoms): 875 to 1,751 s each on 16 vCPUs (AMD EPYC).", "r²SCAN relaxation of the perfect cell in VASP, with core levels (144 atoms): 244 s on 16 vCPUs (Intel Xeon).", "r²SCAN single point in VASP, and its Bader charges in critic2, 3 runs (144 atoms): 326 to 491 s each on 16 vCPUs (AMD EPYC, Intel Xeon).", "r²SCAN single points without a core hole and with each, in VASP, from a semilocal warm-up, 3 runs (144 atoms): 432 to 890 s each on 16 vCPUs (AMD EPYC, Intel Xeon).", "HSE06 single point without a core hole, in VASP, from a semilocal warm-up, 3 runs (144 atoms): 681 to 1,156 s each on 16 vCPUs (AMD EPYC, Intel Xeon).", "HSE06 single point with a core hole, in VASP, from a semilocal warm-up, 6 runs (144 atoms): 877 to 1,696 s each on 16 vCPUs (AMD EPYC, Intel Xeon).", "PBEsol single points without a core hole and with each, in VASP, from a semilocal warm-up, 3 runs (144 atoms): 310 to 481 s each on 16 vCPUs (AMD EPYC).", "PBEsol single point without a core hole, in VASP, from a semilocal warm-up (144 atoms): 203 s on 16 vCPUs (AMD EPYC)."]}